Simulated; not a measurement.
{"formula": "Na4CuAuAs2", "space_group": "C2/m", "property": "electric field gradients and quadrupole couplings", "method": {"name": "r²SCAN", "program": "dft", "known_error": "These runs use's own PAW data, which differ from the ground state's."}, "notes": ["The gradients are for atoms at rest. Vzz is the tensor's principal value of largest size. A coupling is the size of eQVzz/h, for the isotope's tabulated quadrupole moment Q (Stone, IAEA, INDC(NDS)-0833, 2021).", "Spin–orbit coupling is left out, which can move the gradients at and beside Au. In our tests it moved some heavy elements' by next to nothing, and Bi's in Bi₂Se₃ by over half.", "The remaining notes are on the crystal's structure and ground state.", "With spin–orbit coupling a gap in r²SCAN is usually too narrow, so it needn't be nearer the real one than the gap without."], "structure": {"cell": {"a": 7.168, "b": 8.799, "c": 5.432, "beta": 91.37}, "sites": [["Na", "8j", 0.1483, 0.3235, 0.2533], ["Cu", "2a", 0, 0, 0], ["Au", "2c", 0, 0, 0.5], ["As", "4i", 0.2791, 0, 0.2313]], "relaxed_in": "r²SCAN", "starting_structure": "a calculated one from the Open Quantum Materials Database"}, "values": {"sites": {"Na": {"Vzz_1e21_V_per_m2": -0.54, "asymmetry": 0.31, "isotope": "23Na", "quadrupole_coupling_size_MHz": 1.36, "highest_NQR_line_MHz": 0.693}, "Cu": {"Vzz_1e21_V_per_m2": -7.5, "asymmetry": 0.51, "isotope": "63Cu", "quadrupole_coupling_size_MHz": 39.9, "highest_NQR_line_MHz": 20.8}, "Au": {"Vzz_1e21_V_per_m2": -48.1, "asymmetry": 0.39, "Vzz_axis": "towards a neighbouring As", "isotope": "197Au", "quadrupole_coupling_size_MHz": 636, "highest_NQR_line_MHz": 326}, "As": {"Vzz_1e21_V_per_m2": 8.51, "asymmetry": 0.1, "isotope": "75As", "quadrupole_coupling_size_MHz": 64.0, "highest_NQR_line_MHz": 32.1}}}, "ground_state": {"method": "r²SCAN", "program": "dft", "energy_above_hull_meV_per_atom": 0, "magnetic_order": "none"}, "notes_on_the_results": {"notes": ["By Löwdin's projections in the DFT code, Au's d orbitals hold 9.74 electrons, and dxy + dx²−y² − (dxz + dyz)/2 − dz² is +0.17, with z along the axis of Vzz. These counts move charge from anions to cations, so they compare only between sites with like neighbours, and to about 0.03 electron. A positive imbalance makes Vzz more positive, but uneven p orbitals, which aren't counted, often outweigh it.", "The gradient at Au is less sure than the known error says. Those of linear gold(I) were 11 to 38% too small, and those of square-planar gold(III) up to 1.9 mm/s off, most of all where the measured one is near zero.", "The remaining notes are on the crystal's structure and ground state.", "At its size, the gap in r²SCAN is typically 20 to 40% too narrow, by our tests, and can be under half the real one."]}, "run_times": {"this_property": ["r²SCAN single point with electric field gradients (8 atoms, 240 k-points): 16 s on 4 vCPUs (Intel Xeon).", "r²SCAN single point (8 atoms, 240 k-points): 16 s on 4 vCPUs (AMD EPYC).", "Together these used 2.1 vCPU-minutes."]}}